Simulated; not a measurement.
{"formula": "CuBS2", "space_group": "I-42d", "property": "point defect", "of": {"defect": "S vacancy"}, "method": {"name": "r²SCAN supercell at one k-point, searched from several starting structures in PBEsol, corrected for its size, and set against HSE06's band edges", "program": "VASP 6.6.1, with our DFT code for the band edges and the permittivity, and pydefect 0.10.1 for the correction", "known_error": "Seven anion vacancies' levels were 0.6 eV from measured ones on average; formation energies were 0.5 eV off for Schottky and Frenkel pairs, nearly all in halides, and a like calculation of neutral oxygen vacancies was 0.8 eV off."}, "notes": ["Charges from +2 to −2 were calculated, in a supercell of 64 atoms whose images lie 10.0 Å apart. There, at one mean-value k-point, away from Γ, VASP relaxed 14 defect structures with PBEsol, and then, with r²SCAN, the best at each charge that the defect held. A relaxation stops, often at its first step in the second functional, once it is predicted to gain under 4 meV more in the first or 8 meV in the second, and that gain is counted. One that runs out of steps may have up to 50 meV left. The size correction (after Kumagai and Oba) uses a static permittivity of 9.0 to 9.2 by axis.", "The remaining notes are on the crystal's structure and ground state.", "r²SCAN puts Cu's and Ag's filled d levels too high, so such a compound's gap is typically 0.6 to 1.1 eV too narrow, and can close."], "caution": "Some of these results are doubtful; see the notes after them.", "structure": {"cell": {"a": 4.988, "c": 9.042}, "sites": [["Cu", "4a", 0, 0, 0], ["B", "4b", 0, 0, 0.5], ["S", "8d", 0.303, 0.25, 0.125]], "relaxed_in": "r²SCAN", "starting_structure": "a calculated one from the Materials Project"}, "values": {"host_band_gap_eV": 2.77, "stable_charges": [2, 0, -1, -2], "further_charges_may_be_stable": true, "transition_levels": [{"charges": "+2/0", "above_valence_band_eV": 0.77, "below_conduction_band_eV": 1.99}, {"charges": "0/-1", "above_valence_band_eV": 1.56, "below_conduction_band_eV": 1.2}, {"charges": "-1/-2", "above_valence_band_eV": 2.29, "below_conduction_band_eV": 0.47}], "formation_energy_with_fermi_level_at_valence_band_top_eV": {"+2": 1.1, "+1": 2.19, "0": 2.65, "-1": 4.21, "-2": 6.51}, "formation_energy_with_fermi_level_in_mid_gap_eV": 2.65, "growth_for_these_energies": {"favours_the_defect": "most", "chemical_potentials_from_elements_at_0_K_eV": {"S": -0.76}, "in_equilibrium_with": ["elemental Cu", "solid Cu₆B₂₄S₁₃ from our own calculations"]}, "opposite_growth": {"chemical_potentials_from_elements_at_0_K_eV": {"S": -0.36}, "in_equilibrium_with": ["solid B₂S₃ from our own calculations", "solid Cu₃BS₄ from Alexandria"], "adds_to_formation_energy_eV": 0.4}, "unpaired_electrons": {"+2": 0, "0": 0, "-1": 1, "-2": 0}, "capture_of_a_carrier": {"charge_before": -1, "captures": "hole", "zero_phonon_line_eV": 1.56, "relaxation_energy_eV": 0.17, "mean_phonon_energy_meV": 49, "huang_rhys_factor": null, "classical_barrier_to_nonradiative_capture_eV": 2.83, "emission_peak_if_radiative_eV": 1.39, "emission_width_at_300_K_eV": 0.25}}, "ground_state": {"method": "r²SCAN", "program": "our DFT code", "energy_above_hull_meV_per_atom": 0, "magnetic_order": "none"}, "notes_on_the_results": {"notes": ["Aligned by the mean electrostatic potential, HSE06's valence-band top lies 0.72 eV below r²SCAN's, and its conduction-band bottom 0.08 eV above r²SCAN's, whose gap is 1.97 eV with the supercell's settings. Unless it is said below, a deep level stays put while those edges move, so its depth changes by that edge's shift.", "The level (+2/0) takes more than one electron at once (negative U), and there the charge +1 lies 0.31 eV higher.", "At a charge of +2, its 2 nearest B (at first 1.95 Å away) move about 0.65 Å outwards, and its 2 nearest Cu (at first 2.26 Å away) move about 0.3 Å outwards. At a charge of 0, one Cu atom nearby moves 1.8 Å towards the site, and then has 2 B at 2.16 Å and 2 Cu at 2.37 to 2.89 Å. At a charge of −1, with one unpaired electron and 59% of the atoms' spin on one Cu and two B, one Cu atom nearby moves 1.9 Å, into the empty site, and then has 2 B at 2.06 to 2.10 Å and 2 Cu at 2.32 to 2.88 Å, while one other Cu atom moves 1.0 Å towards the site. At a charge of −2, one Cu atom nearby moves 2.2 Å, into the empty site, and then has 2 B at 1.96 Å and 1 Cu at 2.26 Å.", "At a charge of −1 the defect can capture a hole from the valence-band top, which frees 1.56 eV. The atoms then move, by 12.0 amu^½ Å in mass-weighted distance, and give 0.17 eV to phonons, so the emission peaks at 1.39 eV. Of that relaxation, 0.03 eV is the correction for the cell's size, mostly for the ions' polarisation beyond it. The motion and its forces are only those within the cell. By the forces that set off that motion, the phonons' mean energy is 49 meV, and so the Huang–Rhys factor is 3.5. That makes the band 0.22 eV wide at half its height in the cold, and 0.25 eV at 300 K. The two states' parabolas cross 2.8 eV up, which is the classical barrier to capture without light. Any error in HSE06's gap passes into these energies. Stiff modes rule the phonons' mean energy, and far softer ones the atoms' motion, so that Huang–Rhys factor can't be trusted. In our tests in GaN, this method's emission peaks were 0.15 to 0.9 eV too low.", "With the Fermi level at the conduction-band bottom, B on S's site and a distant vacancy of B together cost 2.7 eV less, so there this vacancy may turn into such a pair.", "At a charge of −1 and −2 it has in effect become Cu on S's site beside a vacancy of Cu. No barrier to that change was calculated, so a plain vacancy may persist, with other levels. Only the nearest neighbours are listed, so longer bonds may be left out. HSE06 often makes so wide a gap too narrow, by a few tenths of an eV or, in the widest, by over 2 eV, so levels may lie further from one edge or both than is given, and one just inside the true gap may be missed. The edges' error also passes into the formation energies of charged states, and of those with a shallow or localised carrier."]}, "run_times": {"this_property": ["Our DFT code, r²SCAN single point (8 atoms, 75 k-points): 4 s on 4 vCPUs (AMD EPYC).", "Our DFT code, HSE06 single point with band energies (8 atoms, 75 k-points, bands at 2 k-points): 20 s on 16 vCPUs (AMD EPYC).", "Our DFT code, r²SCAN single point with band energies (8 atoms, 6×6×6 k-mesh, bands at 4 k-points): 6 s on 4 vCPUs (AMD EPYC).", "Our DFT code, r²SCAN DFPT Γ-point phonons, permittivity and Born charges with their ground state (8 atoms, 128 k-points, 128-point k-mesh for the density and further k-points of its own for the field's response): 12 s on 16 vCPUs (AMD EPYC).", "pydefect, finite-size charge corrections, 16 runs: 2 to 3 s each on 4 vCPUs (AMD EPYC), summing to 46 s.", "Its runs, timed or not, include those on the perfect crystal, and any on an element, but not those behind its hull of competing phases."]}}